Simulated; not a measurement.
{"formula": "Hg3HfSe2F6", "space_group": "P-3m1", "property": "electric field gradients and quadrupole couplings", "method": {"name": "r²SCAN", "program": "dft", "known_error": "These runs use's own PAW data, which differ from the ground state's."}, "notes": ["The gradients are for atoms at rest. Vzz is the tensor's principal value of largest size. A coupling is the size of eQVzz/h, for the isotope's tabulated quadrupole moment Q (Stone, IAEA, INDC(NDS)-0833, 2021).", "Spin–orbit coupling is left out, which can move the gradients at and beside Hg and Hf. In our tests it moved some heavy elements' by next to nothing, and Bi's in Bi₂Se₃ by over half.", "We haven't compared a gradient at Hg with measurement, so the known error doesn't cover it.", "The remaining notes are on the crystal's structure and ground state.", "The gap of a halide in r²SCAN is typically 25 to 35% too narrow, by our tests."], "values": {"sites": {"Hg": {"Vzz_1e21_V_per_m2": -57.5, "asymmetry": 0.2, "Vzz_axis": "towards a neighbouring Se", "isotope": "201Hg", "quadrupole_coupling_size_MHz": 538, "highest_NQR_line_MHz": 271}, "Hf": {"Vzz_1e21_V_per_m2": 5.23, "asymmetry": 0.0, "isotope": "177Hf", "quadrupole_coupling_size_MHz": 426, "highest_NQR_line_MHz": 91.4}, "Se": {"Vzz_1e21_V_per_m2": -6.11, "asymmetry": 0.0}, "F": {"Vzz_1e21_V_per_m2": 3.51, "asymmetry": 0.59}}}, "structure": {"cell": {"a": 7.302, "c": 5.025}, "sites": [["Hg", "3e", 0.5, 0, 0], ["Hf", "1b", 0, 0, 0.5], ["Se", "2d", "1/3", "2/3", 0.2685], ["F", "6i", 0.1313, 0.8687, 0.7248]], "relaxed_in": "r²SCAN", "starting_structure": "a guess, made by putting other elements into another crystal's structure, and relaxing or resizing it with learned potentials"}, "ground_state": {"method": "r²SCAN", "program": "dft", "energy_above_hull_meV_per_atom": 0, "magnetic_order": "none"}, "run_times": {"this_property": ["r²SCAN single point with electric field gradients (12 atoms, 200 k-points): 13 s on 4 vCPUs (Intel Xeon)."]}}